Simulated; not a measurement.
{"formula": "Ag5Zn2Al5", "space_group": "C2/m", "property": "electric field gradients and quadrupole couplings", "method": {"name": "r²SCAN", "program": "dft", "known_error": "In our tests on 74 crystals, 83 quadrupole couplings of various elements lay typically 10% from the measured ones, and within 25% four times in five, though small ones can be far off."}, "caution": "Some of these results are doubtful; see the notes after them.", "structure": {"cell": {"a": 14.482, "b": 2.853, "c": 10.406, "beta": 116.17}, "sites": [["Ag", "2a", 0, 0, 0], ["Ag", "4i", 0.0332, 0, 0.7506], ["Ag", "4i", 0.1621, 0, 0.4978], ["Zn", "4i", 0.3612, 0, 0.7506], ["Al", "2d", 0, 0.5, 0.5], ["Al", "4i", 0.3004, 0, 0.2505], ["Al", "4i", 0.3324, 0, -0.0015]], "relaxed_in": "r²SCAN", "starting_structure": "a calculated one from the Alexandria database"}, "values": {"sites": null}, "ground_state": {"method": "r²SCAN", "program": "dft", "energy_above_hull_meV_per_atom": 47, "magnetic_order": "none"}, "notes_on_the_results": {"notes": ["The gradients are for atoms at rest. Vzz is the tensor's principal value of largest size, in 10²¹ V/m², and η its asymmetry. C_Q is the size of eQVzz/h, for ²⁷Al, which has spin 5/2 and Q = +146.6 mb (Stone, IAEA, INDC(NDS)-0833, 2021). A site's number counts its element's sites in the structure's order. None is given as a value, since a gradient at Al didn't settle.", "At Al1, Vzz = +0.93 at 81° to its shortest bond (to Ag) and η = 0.62, so ²⁷Al has C_Q = 3.31 MHz and its highest NQR line at 0.933 MHz.", "The gradient at Al2 didn't settle, since its Vzz of about −0.18 changes by 0.05 on a coarser mesh of k-points.", "At Al3, Vzz = −0.64 along a and η = 0.40, so ²⁷Al has C_Q = 2.28 MHz and its highest NQR line at 0.665 MHz. A coarser mesh of k-points changes it by 17%.", "By Löwdin's projections, Al1's p orbital along the axis of Vzz holds 0.82 electrons, and the two across it 0.91 each on average; Al3's p orbital along the axis of Vzz holds 0.87 electrons, and the two across it 0.77 each on average. These counts move charge from anions to cations, so they compare only between sites with like neighbours, and to about 0.03 electron. In our tests an imbalance of under 0.2 electron followed the gradient poorly.", "Vzz at other sites: Ag1 +1.42, Ag2 +0.27 (with η = 0.91, so of unsure sign), Ag3 +2.17, Zn −0.74. Vzz at Ag2 is unsure, since it changes much with the k-points.", "At another element's site that isn't called unsure, a coarser mesh of k-points may change the gradient by up to a quarter, or by 0.04 × 10²¹ V/m² where it is small."]}, "run_times": {"this_property": ["r²SCAN single point with electric field gradients, 2 runs (12 atoms): 12 s (432 k-points) and 20 s (960 k-points) on 16 vCPUs (AMD EPYC).", "r²SCAN single point (12 atoms, 432 k-points): 19 s on 16 vCPUs (AMD EPYC).", "Together these used 14 vCPU-minutes."]}}